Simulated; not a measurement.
{"formula": "FeNiRh2", "space_group": "P4/mmm", "property": "magnetic moments under pressure", "method": {"name": "r²SCAN, from cells of slightly less and more volume with the shape and atoms relaxed, at 0 K", "program": "dft", "known_error": "In our tests of r²SCAN on three strongly magnetic metals, the net moment's fall with pressure was within 12% of the measured one in two of them, but three times too small in YFe₂, and in 29 crystals whose d ln m/d ln V was 1 or more, another meta-GGA found no magnetic order in half, and typically differed by a factor of two in the rest."}, "notes": ["The remaining notes are on the crystal's structure and ground state.", "r²SCAN puts the magnetic metals Cr, Fe and Co too low in energy beside many of their compounds, so one that has been made can seem unstable, most of all where that element is among its competing phases.", "r²SCAN can give a metal moments that are too large, or that the real one lacks, and can choose the wrong order."], "caution": "The crystal's structure or ground state is in some doubt; see the notes after the results.", "structure": {"cell": {"a": 3.776, "c": 3.585}, "sites": [["Fe", "1a", 0, 0, 0], ["Ni", "1c", 0.5, 0.5, 0], ["Rh", "2e", 0, 0.5, 0.5]], "relaxed_in": "r²SCAN", "starting_structure": "a calculated one from the Alexandria database"}, "values": {"log_moment_slope_with_log_volume": 1.58, "hydrostatic_bulk_modulus_GPa": 208}, "ground_state": {"method": "r²SCAN", "program": "dft", "energy_above_hull_meV_per_atom": 36, "magnetic_order": "ferromagnetic"}, "notes_on_the_results": {"notes": ["With 2% less and more volume (steps of 0.02 in ln V), and the shape and atoms relaxed, in the same magnetic order, the pressure changes by +4.35 and −3.98 GPa, which is a bulk modulus of 208 GPa. Each 1% of volume changes a by 0.37% and c by 0.26%.", "The integral of the spin density's size, which is 1.51 μB per atom, changes by −3.37% when squeezed and by +2.95% when stretched, so d ln m/d ln V is 1.58. The net moment changes by −0.188 and +0.164 μB per formula unit.", "The remaining notes are on the crystal's structure and ground state.", "The ground state leaves out spin–orbit coupling, which is strong on Rh, and can change or remove the moments, and with them the order and any gap."]}, "run_times": {"this_property": ["r²SCAN relaxation in a fixed cell, 7 runs (4 atoms, 4,056 k-points, spin-polarised, 1 step): 11 to 22 s each on 16 vCPUs, summing to 91 s."]}}